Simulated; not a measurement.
{"formula": "Tl2MnGaSe4", "space_group": "I-4", "property": "electric field gradients and quadrupole couplings", "method": {"name": "r²SCAN+rVV10", "program": "dft", "known_error": "In our tests on 74 crystals, none a known magnet or with a U, 83 quadrupole couplings lay typically 10% from the measured ones, but small ones can be far off, and in four salts with nearly degenerate d orbitals Fe's Mössbauer splittings were mostly 1.6 to 3 times too large."}, "notes": ["The gradients are for atoms at rest. Vzz is the tensor's principal value of largest size. A coupling is the size of eQVzz/h, for the isotope's tabulated quadrupole moment Q (Stone, IAEA, INDC(NDS)-0833, 2021). A site's number counts its element's sites in the structure's order.", "Spin–orbit coupling is left out, which can move the gradients at and beside Tl. In our tests it moved some heavy elements' by next to nothing, and Bi's in Bi₂Se₃ by over half.", "We haven't compared a gradient at Tl1 and Tl2 with measurement, so the known error doesn't cover it.", "The remaining notes are on the crystal's structure and ground state.", "Without a U, the gap in r²SCAN+rVV10 of a compound with moments on an open d shell can be several times too narrow.", "r²SCAN+rVV10 can choose the wrong magnetic order, or give one to a crystal that really has none."], "caution": "The crystal's structure or ground state is in some doubt; see the notes after the results.", "structure": {"cell": {"a": 7.388, "c": 7.801}, "sites": [["Tl", "2a", 0, 0, 0], ["Tl", "2c", 0, 0.5, 0.25], ["Mn", "2b", 0, 0, 0.5], ["Ga", "2d", 0, 0.5, 0.75], ["Se", "8g", 0.1625, 0.2617, 0.6045]], "relaxed_in": "r²SCAN+rVV10", "starting_structure": "a calculated one from the Alexandria database"}, "values": {"sites": {"Tl1": {"Vzz_1e21_V_per_m2": 15.2, "asymmetry": 0.02}, "Tl2": {"Vzz_1e21_V_per_m2": -0.83, "asymmetry": 0.76}, "Mn": {"Vzz_1e21_V_per_m2": 4.2, "asymmetry": 0.02, "isotope": "55Mn", "quadrupole_coupling_size_MHz": 33.5, "highest_NQR_line_MHz": 10.0}, "Ga": {"Vzz_1e21_V_per_m2": 3.73, "asymmetry": 0.04, "Vzz_axis": "along c", "isotope": "69Ga", "quadrupole_coupling_size_MHz": 15.4, "highest_NQR_line_MHz": 7.72}, "Se": {"Vzz_1e21_V_per_m2": 15.7, "asymmetry": 0.67}}}, "ground_state": {"method": "r²SCAN+rVV10", "program": "dft", "energy_above_hull_meV_per_atom": 71, "magnetic_order": "antiferromagnetic", "kind_of_order_is_decided_in_this_method": false}, "notes_on_the_results": {"notes": ["Among the atoms of Ga, Vzz lies along 2 different directions.", "By Löwdin's projections, Ga's p orbital along the axis of Vzz holds 0.56 electrons, and the two across it 0.60 each on average. These counts move charge from anions to cations, so they compare only between sites with like neighbours, and to about 0.03 electron. In our tests an imbalance of under 0.2 electron followed the gradient poorly.", "The gradients are those of the magnetic state, whose order, uneven filling of the orbitals or slight distortion can give a site a gradient or an asymmetry that the structure's symmetry forbids. Where it makes a site's atoms differ, the largest is given. Vzz runs from +3.60 to +3.73 at Ga and from −0.83 to +0.64 at Tl2. An NQR line leaves out the hyperfine field of that order, which would split it.", "The remaining notes are on the crystal's structure and ground state.", "The magnetic order is undecided, since the lowest states are too close to rank with confidence.", "The gap depends on the order: in r²SCAN+rVV10 and on the same k-points, another state, with a net moment of 4.0 μB per formula unit, has a gap that is 0.15 eV narrower.", "In its magnetic order, a distortion strains the crystal by up to 0.2% and shifts atoms by up to 0.05 Å, which is averaged out in the structure that is given.", "The ground state's band edges weren't searched for again with spin–orbit coupling, so its gap with that may be too wide."]}, "run_times": {"this_property": ["r²SCAN+rVV10 single point with electric field gradients (32 atoms, 64 k-points, spin-polarised): 11 min on 16 vCPUs (Intel Xeon).", "r²SCAN+rVV10 single point (32 atoms, 64 k-points, spin-polarised): 14 min on 16 vCPUs (Intel Xeon).", "Together these used 6.6 vCPU-hours."]}}